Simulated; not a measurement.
{"formula": "La2Cu2P3", "space_group": "C2/m", "property": "relaxed structure and formation energy", "method": {"name": "r²SCAN", "program": "dft", "known_error": "On compounds other than oxides and halides in our tests, it missed measured formation enthalpies by 0.06 eV per atom and volumes by 1.6% on average. Its competing phases and elements may have used any of our builds. Put on one zero, their energies agreed within 0.13 meV per atom in nine of ten, but about one magnetic run in fifty ended in another state."}, "notes": ["A learned potential took the relaxation's first steps, and DFT finished it. No distortion of lower symmetry was looked for, except any that an order of spins or orbitals brings, so the crystal may be unstable against one.", "The hull is built from a list of measured and predicted phases of these elements, in the same method. Most of those were relaxed by a learned potential and then loosely by DFT, which in a few left the potential's cell as it was.", "In our tests the cohesive energies of 22 transition metals missed by 0.4 eV per atom on average, and a compound carries its elements' errors in proportion.", "A label such as La1 counts that element's sites, in the structure's order.", "The formation energy is relative to double hcp La, fcc Cu and black P (measured enthalpies usually start from red P or else from white P, which lies higher).", "Our list of phases has no other structure of this formula, so none was compared."], "caution": "Some of these results are doubtful; see the notes after them.", "values": {"formation_energy_eV_per_atom": -1.098, "energy_above_hull_meV_per_atom": 19, "cohesive_energy_eV_per_atom": 4.78, "band_gap_eV": 0.0, "states_at_fermi_level_per_eV_per_atom": 0.03, "unenhanced_sommerfeld_coefficient_mJ_per_K2_per_mol_of_atoms": 0.07, "density_g_per_cm3": 5.81, "volume_Å3_per_atom": 20.34, "magnetic_order": "none", "dimensions_of_bonding": 3, "is_polar": false, "nearest_neighbours_Å": {"P–P": 2.24, "Cu–P": 2.36, "La–P": 2.91}, "neighbours": {"La1": "8 P at 2.93 to 3.57 Å, 3 Cu (1 at 3.16 and 2 at 3.17 Å) and 1 La at 3.76 Å", "La2": "6 P at 2.91 to 3.07 Å, 5 Cu (1 at 3.21, 2 at 3.31 and 2 at 3.49 Å) and 3 La (1 at 3.76 and 2 at 3.95 Å) [LaP₆ octahedron, angles 84 to 96°]", "Cu1": "4 P (1 at 2.36, 1 at 2.41 and 2 at 2.47 Å), 1 Cu at 2.65 Å and 3 La (1 at 3.16 and 2 at 3.31 Å) [CuP₄ tetrahedron, angles 101 to 115°; 2 more Cu at 3.05 Å]", "Cu2": "4 P (2 at 2.36, 1 at 2.44 and 1 at 2.52 Å), 2 Cu at 3.05 Å and 5 La (2 at 3.17, 1 at 3.21 and 2 at 3.49 Å) [CuP₄ tetrahedron, angles 103 to 120°]", "P1": "4 Cu (3 at 2.36 and 1 at 2.41 Å) and 3 La (2 at 2.94 and 1 at 2.96 Å)", "P2": "3 Cu (1 at 2.44 and 2 at 2.47 Å) and 4 La (1 at 2.91, 2 at 2.93 and 1 at 3.10 Å)", "P3": "1 P at 2.24 Å, 1 Cu at 2.52 Å (P–P–Cu 124°) and 6 La (2 at 3.07, 2 at 3.11 and 2 at 3.21 Å)"}, "lowest_mixture_of_other_formulas": [{"formula": "LaCu2P2", "space_group": "I4/mmm", "share_of_atoms": 0.714, "formation_energy_eV_per_atom": -0.835, "structure_is_from": "Alexandria"}, {"formula": "LaP", "space_group": "Fm-3m", "share_of_atoms": 0.286, "formation_energy_eV_per_atom": -1.823, "structure_is_from": "the Materials Project"}], "energy_above_that_mixture_meV_per_atom": 19}, "structure": {"cell": {"a": 15.296, "b": 4.099, "c": 11.359, "beta": 126.9}, "sites": [["La", "4i", 0.1057, 0, 0.4368], ["La", "4i", 0.2389, 0, 0.8428], ["Cu", "4i", 0.084, 0, 0.1416], ["Cu", "4i", 0.4544, 0, 0.1777], ["P", "4i", 0.105, 0, 0.9517], ["P", "4i", 0.3503, 0, 0.7064], ["P", "4i", 0.4308, 0, 0.3794]], "relaxed_in": "r²SCAN", "before_relaxation": {"source": "a calculated one from the Alexandria database", "space_group": "C2/m", "cell": {"a": 15.272, "b": 4.101, "c": 11.378, "beta": 126.93}, "sites": [["La", "4i", 0.1054, 0, 0.4372], ["La", "4i", 0.2382, 0, 0.8422], ["Cu", "4i", 0.0858, 0, 0.144], ["Cu", "4i", 0.4539, 0, 0.1785], ["P", "4i", 0.1059, 0, 0.9525], ["P", "4i", 0.3494, 0, 0.7048], ["P", "4i", 0.43, 0, 0.3796]]}}, "notes_on_the_results": {"notes": ["The states at the Fermi level are averaged over about 0.1 eV. Its bands overlap so little that this average may be what gives it most of them, so they and the Sommerfeld coefficient are only rough.", "Through its 8 P, La1 shares faces with 5 La and 3 Cu, edges with 4 La, and corners with 8 La and 8 Cu. Through its 6 P, La2 shares faces with 2 La, edges with 4 La and 5 Cu, and corners with 8 La (La–P–La 125 to 144°) and 7 Cu. Through its 4 P, Cu1 shares a face with 1 La, edges with 2 La and 3 Cu, and corners with 9 La and 4 Cu (Cu–P–Cu 111 to 112°). Through its 4 P, Cu2 shares faces with 2 La, edges with 3 La and 2 Cu, and corners with 6 La and 4 Cu (Cu–P–Cu 111 to 120°).", "The relaxed crystal is itself among the listed phases, one from Alexandria.", "No lower state came from starting with parallel spins.", "Any gap is under 0.05 eV, as the valence and conduction bands touch or nearly do.", "Its bands, in r²SCAN, touch or overlap only slightly, and that functional can close a real gap."]}, "run_times": {"relaxation_and_ground_state": ["The learned potential PET-MAD, first guess at the structure, which DFT may not use (14 atoms): 11 s on 4 vCPUs (Intel Xeon).", "r²SCAN single point, 2 runs (14 atoms): 16 s (120 k-points, light settings) and 20 s (36 k-points, spin-polarised) on 4 vCPUs (AMD EPYC).", "r²SCAN single point, 4 runs (14 atoms): from 9 s (120 k-points, spin-polarised, light settings) to 19 s (375 k-points) on 16 vCPUs (AMD EPYC), summing to 50 s.", "r²SCAN relaxation (14 atoms, 135 k-points, 6 steps): 19 s on 16 vCPUs (AMD EPYC).", "r²SCAN single point with band energies, 3 runs (14 atoms, 180 k-points): from 6 s (bands at 11 k-points) to 31 s (bands at 226 k-points) on 16 vCPUs (AMD EPYC), summing to 54 s.", "Together these used 36 vCPU-minutes."]}}